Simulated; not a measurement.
{"formula": "Ba2CoMnAl2F14", "space_group": "C2/c", "property": "Bader charges", "method": {"name": "r²SCAN+U (U = 2.3 eV on Co and 1.7 eV on Mn), with Bader's analysis of the density", "program": "our DFT code", "known_error": "In our tests on over 100 crystals, our DFT code's and VASP's mean charges of an element differed by 0.01 e in the median, and by about 0.3 e at most, in perchlorates, where our DFT code's match a calculation with all the electrons."}, "notes": ["Sites are numbered by element in the order of the structure's list, and are given only where an element's atoms differ by 0.05 e or more.", "A Bader charge is not an oxidation state: in a salt it's usually smaller, and in an alloy it also counts how the atoms share the space.", "Our own script averages the atoms' charges, and gives any maximum of the density on a bond between two like atoms of a non-metal or metalloid to those atoms.", "The remaining notes are on the crystal's structure and ground state.", "In our tests on five chlorides and bromides, the gap in r²SCAN with a U was up to 1.5 eV too narrow. We have tested no fluoride, whose gap may be several eV too narrow.", "r²SCAN+U can choose the wrong magnetic order, or give one to a crystal that really has none."], "caution": "The crystal's structure or ground state is in some doubt; see the notes after the results.", "values": {"mean_charges_e": {"Ba": 1.77, "Co": 1.57, "Mn": 1.68, "Al": 2.63, "F": -0.86}, "charges_of_unlike_sites_e": {"F1": -0.87, "F2": -0.8, "F3": -0.85, "F4": -0.88, "F5": -0.86, "F6": -0.88, "F7": -0.88}, "mean_basin_volumes_Å3": {"Ba": 23.0, "Co": 9.1, "Mn": 10.1, "Al": 3.0, "F": 13.0}}, "structure": {"cell": {"a": 13.656, "b": 5.175, "c": 14.365, "beta": 91.39}, "sites": [["Ba", "8f", 0.1904, 0.4613, 0.1198], ["Co", "4a", 0, 0, 0], ["Mn", "4e", 0, 0.9497, 0.25], ["Al", "8f", 0.1173, 0.5046, 0.3754], ["F", "8f", 0.0043, 0.4073, 0.6581], ["F", "8f", 0.0616, 0.0657, 0.126], ["F", "8f", 0.0799, 0.3222, 0.4756], ["F", "8f", 0.1199, 0.2281, 0.3003], ["F", "8f", 0.1222, 0.207, 0.952], ["F", "8f", 0.1607, 0.2895, 0.7818], ["F", "8f", 0.2418, 0.4507, 0.4139]], "relaxed_in": "r²SCAN+U (U = 2.3 eV on Co and 1.7 eV on Mn)", "starting_structure": "a calculated one from the Materials Project"}, "ground_state": {"method": "r²SCAN+U", "program": "our DFT code", "energy_above_hull_meV_per_atom": 0, "magnetic_order": "ferrimagnetic", "kind_of_order_is_decided_in_this_method": false}, "notes_on_the_results": {"notes": ["The remaining notes are on the crystal's structure and ground state.", "The magnetic order is undecided, since the lowest states are too close to rank with confidence."]}, "run_times": {"this_property": ["Our DFT code, r²SCAN+U single point with Bader charges (40 atoms, 96 k-points, spin-polarised): 2.2 min on 16 vCPUs (AMD EPYC)."]}}